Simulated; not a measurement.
{"property": "how strain changes a point defect's energies", "host": "fcc Au", "formula": "Au", "defect": "Zn on a site of Au", "symbol": "Zn_Au", "method": "Plane-wave PAW DFT, in a supercell of 108 sites with 6×6×6 k-points, Methfessel–Paxton smearing of 0.2 eV and the defect's own symmetry, at 0 K and without vibrations, dispersion or spin–orbit coupling. It started on that site and was rattled and relaxed, and no other site was searched. PBEsol relaxed the atoms to 0.005 eV/Å without strain, and to 0.01 at each strain of the series. r²SCAN and RPBE each moved the atoms again, without strain. Each method has its own lattice and elastic constants, and its cutoff's middle is 390 eV in PBEsol, 450 eV in r²SCAN and 390 eV in RPBE. Each relaxed cell was searched for lower electronic states of that symmetry. A strained one starts from the unstrained structure and magnetic order, so another form may come lower under strain. Dipoles come from the stress less the perfect supercell's, averaged over the defect's own symmetry.", "known_error": "On about 4×4×4 k-points the main method (PBEsol, or RPBE in Fe, Co and Ni) missed 63 measured volumes of solutes and vacancies in elemental metals by just over 25% of their mean size on average, with every clear sign right, which narrowly fails a mark that was set beforehand. It was worst in iron and for both vacancies that were checked, whose contractions came out about twice the measured ones. No compound was checked. The series' departures from straight lines depend on the k-mesh, and are unsure.", "definitions": "Strain and stress are positive in tension. The conventional cell's a lies along x and its b in the plane of x and y, and tensors are listed as xx, yy, zz, yz, xz and xy. The elastic dipole is minus the formation energy's slope in the strain, with the atoms' chemical potentials fixed. The relaxation volume is that energy's slope in the pressure, where 1 Å³ is 6.24 meV/GPa. It's the crystal's change of volume at a fixed number of sites. An atom's listed neighbours are only its nearest, and may leave out bonds that are over about a tenth longer. Under biaxial strain the crystal is a film on the named plane with a free face, and under uniaxial stress a bar along the named direction with free sides, both by linear elasticity.", "notes": [], "host_crystal": {"space_group": "Fm-3m", "a_b_c_Å": {"PBEsol": [4.083, 4.083, 4.083], "r²SCAN": [4.124, 4.124, 4.124], "RPBE": [4.198, 4.198, 4.198]}, "volume_per_atom_Å3": {"PBEsol": 17.01, "r²SCAN": 17.54, "RPBE": 18.5}, "bulk_modulus_GPa": {"PBEsol": 175, "r²SCAN": 154, "RPBE": 121}, "elastic_constants_in_PBEsol_GPa": {"C11": 193, "C12": 166, "C44": 34}}, "structure_in_PBEsol": {"point_group_within_0.04_Å": "m-3m", "in_words": "One Zn has 12 Au at 2.85 Å, and lies on a site of Au, which in the perfect crystal has 12 neighbours at a mean 2.89 Å.", "nearest_atoms_Å": ["Zn 0.00 0.00 0.00", "Au 2.01 2.01 0.00", "Au 2.01 0.00 2.01", "Au 2.01 0.00 -2.01", "Au -2.01 2.01 0.00", "Au -2.01 -2.01 0.00", "Au 0.00 -2.01 -2.01", "Au -2.01 0.00 2.01", "Au 0.00 2.01 2.01", "Au 0.00 -2.01 2.01", "Au 2.01 -2.01 0.00", "Au -2.01 0.00 -2.01", "Au 0.00 2.01 -2.01"]}, "Bader_charges_and_volumes_in_PBEsol": "Zn +0.67 e and 11.5 Å³", "elastic_dipole_eV": {"PBEsol": [-3.0, -3.0, -3.0, 0.0, 0.0, 0.0], "r²SCAN": [-3.1, -3.1, -3.1, 0.0, 0.0, 0.0], "RPBE": [-2.3, -2.3, -2.3, 0.0, 0.0, 0.0]}, "relaxation_volume_Å3": {"PBEsol": -2.7, "r²SCAN": -3.2, "RPBE": -3.0}, "slopes_of_the_formation_energy": {"meV_per_%_of_biaxial_strain": {"(1 1 1)": {"PBEsol": 19, "r²SCAN": 17, "RPBE": 13}}, "meV_per_%_of_strain_under_uniaxial_stress": {"[1 0 0]": {"PBEsol": 2, "r²SCAN": 2, "RPBE": 2}}}, "agreement_of_the_methods": "Each of the defect's volumes and slopes has 3 methods. Of the 2 that aren't close to zero, they agree on every sign, and their range is a median 22% of the largest size.", "series_in_PBEsol": {"hydrostatic_pressure": {"volume_change_%": [-1.5, 0.0, 1.5], "pressure_GPa": [2.75, 0.0, -2.5], "defect": {"change_in_formation_energy_meV": [-48, 0, 43], "mean_distance_from_Zn_to_its_12_nearest_Au_Å": [2.835, 2.849, 2.863]}}, "biaxial_strain_on_(1 1 1)": {"strain_%": [-2.0, -1.0, 0.0, 1.0, 2.0], "stress_GPa": [-4.1, -1.83, 0.0, 1.45, 2.59], "volume_change_per_unit_strain": 0.62, "defect": {"change_in_formation_energy_meV": [-67, -35, 0, 3, 8], "mean_distance_from_Zn_to_its_12_nearest_Au_Å": [2.837, 2.843, 2.849, 2.855, 2.861]}}, "uniaxial_stress_along_[1 0 0]": {"strain_%": [-1.0, 0.0, 1.0], "stress_GPa": [-0.35, 0.0, 0.42], "volume_change_per_unit_strain": 0.07, "defect": {"change_in_formation_energy_meV": [-6, 0, 0], "mean_distance_from_Zn_to_its_12_nearest_Au_Å": [2.848, 2.849, 2.85]}}}, "run_times": ["PBEsol relaxation, in the DFT code (108 atoms): 33 s on 32 vCPUs (AMD EPYC).", "PBEsol relaxation and search for lower states of the perfect supercell, in the DFT code (108 atoms): 96 s on 32 vCPUs (Intel Xeon).", "PBEsol relaxation and search for lower states, in the DFT code (108 atoms): 121 s on 32 vCPUs (AMD EPYC).", "PBEsol relaxations and searches for lower states under strain of the perfect supercell, in the DFT code, 3 runs (108 atoms): 174 to 736 s each on 32 vCPUs (AMD EPYC).", "PBEsol relaxations and searches for lower states under strain, in the DFT code, 3 runs (108 atoms): 540 to 1,870 s each on 32 vCPUs (Intel Xeon).", "r²SCAN relaxation and search for lower states of the perfect supercell, in the DFT code (108 atoms): 199 s on 32 vCPUs (AMD EPYC).", "r²SCAN relaxation and search for lower states, in the DFT code (108 atoms): 241 s on 32 vCPUs (Intel Xeon).", "RPBE relaxation and search for lower states of the perfect supercell, in the DFT code (108 atoms): 80 s on 32 vCPUs (AMD EPYC).", "RPBE relaxation and search for lower states, in the DFT code (108 atoms): 252 s on 32 vCPUs (AMD EPYC)."]}